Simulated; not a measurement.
{"material": "amorphous HfAl₂O₅", "defect": "La in place of Hf", "method": "These results are calculated by density functional theory, in the hybrid HSE06 unless a key names another functional. The film is modelled by 6 periodic cells, with no surface, which were chosen from 8 for a low energy and a wide gap. First the learned potential PET-MAD-S 1.6 quenched them from the melt at about 70 K/ps, with springs to keep hot anions from pairing. r²SCAN then aged each by keeping whichever of over 100 local disturbances lowered it, and r²SCAN+rVV10 relaxed it to zero stress. Plain r²SCAN then relaxed its atoms once more. Each site is a random Hf atom of a cell. The film only relaxes about the defect, and isn't melted or annealed with it, so an impurity that was there during growth may be bonded otherwise. Our plane-wave PAW DFT code relaxed each charge at fixed volume and spin, first in r²SCAN (500 eV) from distorted starts and from the neighbouring charges' structures, and then in HSE06 (450 eV) from the best of those, at the k-point (¼, ¼, ¼), with Γ too for the band edges. Spin–orbit coupling and zero-point motion are left out. Charged cells have Kumagai and Oba's correction, and vertical levels that of Gake et al., both in our own code, with the film's dielectric constants from perturbation theory in r²SCAN, at Γ in one to three of its cells.", "known_error": "In our tests, mostly on vacancies, H and main-group guests in oxides and nitrides, a site's thermodynamic level in HSE06 moved by 0.05 eV in VASP at the same structures (root mean square), by 0.2 in a cell four times as large, and by 0.2 with 60% more starts, which moved a mean of six sites by 0.1. Most hardly moved, and a few by 1 eV or more. Those starts moved HSE06's vertical levels by 0.4 eV, and formation energies in both HSE06 and r²SCAN by 0.2, apart from two sites in Si₃N₄. Where we compared them, HSE06's gaps of such cells lay from about 1.5 eV under measured ones (SiO₂ and AlN) to about 1 over (Nb₂O₅), so whether a level near an edge is in a real film's gap isn't settled.", "check_against_measurements": "In HSE06, eleven vertical levels in amorphous oxides were 0.9 eV from measured absorption, photoemission and detrapping energies (root mean square), which misses our bar of 0.6, though an absorption also has the attraction that these leave out. The error in a change was 1.2 eV, against 2.1 for predicting none. HSE06's thermodynamic levels in two silicate glasses failed against redox potentials in melts: under 80% of pairs were in order, and changes were worse than predicting none. A melt compensates each charge and these cells don't, and the errors follow the defect's charge, by about 1 eV for each unit.", "definitions": "A level is the Fermi level at which two relaxed charges are equal in energy, whatever barrier lies between them. A vertical level keeps the atoms of its first charge, and has no attraction between electron and hole. Each method's edges are its own highest filled and lowest empty levels of the same cell with nothing added. They can be tail states, and they and the film's own traps can lie on the miscoordinated atoms that a fast quench leaves. U is the level at which a charge gains an electron less that at which it loses one. It is given only at sites where every carrier is on or beside the defect, and the spin on the La changes in both steps with no bond between anions made or broken, so its mean needn't be the difference of the mean levels. A carrier counts as spread if under about half of it lies in a sphere of 15 atoms' volume. So small a cell can't hold a shallow, hydrogen-like state. A state with no unpaired electron is spin-restricted. Each method has its own state of each charge, which is the lowest that it found, except that one with a spread carrier has to be 0.7 eV lower to count, and one with a carrier trapped elsewhere 0.5 eV. Charges that weren't tried can be lower, as the film itself can trap further carriers. A bond is any contact within 0.45 Å of the covalent radii's sum that no third atom bridges at over 80°. Formation energies have the Fermi level at the method's own valence edge, and exchange atoms with double hcp La and hcp Hf. They leave out what the glass itself gained, where undoing the defect shows a gain. If the La held all the change, its formal valence would be the charge plus 4. An atom's spin or share is that in its Voronoi cell.", "charges_tried": ["0", "−1"], "site": "4 of 6", "place_angstrom": [1.56, 6.05, 10.22], "bonds_of_the_Hf_that_was_there_in_r2scan": "O at 1.91, O at 1.95, O at 2.03, O at 2.18, O at 2.29 Å", "the_host_cells_atoms_by_number_of_bonds_in_r2scan": {"Al": {"4": 11, "5": 14, "6": 3}, "Hf": {"5": 1, "6": 5, "7": 7, "8": 1}, "O": {"3": 56, "4": 14}}, "structure_before_relaxing_made_from_the_r2scan_host": {"lattice_angstrom": [[10.934, -0.14, -0.253], [-0.141, 10.723, 0.307], [-0.256, 0.307, 10.741]], "positions_angstrom": {"Al1": [0.9, 2.64, 5.91], "Al2": [6.84, 1.38, 4.79], "Al3": [3.0, 7.56, 7.32], "Al4": [10.13, 5.94, 3.9], "Al5": [8.46, 6.09, 8.1], "Al6": [3.9, 10.09, 0.85], "Al7": [1.89, 6.0, 2.63], "Al8": [7.35, 5.9, 5.12], "Al9": [3.39, 3.3, 1.44], "Al10": [8.33, 7.01, 1.86], "Al11": [2.04, 9.38, 3.43], "Al12": [5.08, 3.22, 9.23], "Al13": [4.95, 5.26, 10.71], "Al14": [5.94, 6.22, 2.27], "Al15": [8.97, 0.22, 1.01], "Al16": [9.82, 8.04, 5.86], "Al17": [10.55, 1.04, 7.69], "Al18": [1.89, 9.73, 9.58], "Al19": [10.2, 8.96, 8.16], "Al20": [4.28, 7.53, 0.59], "Al21": [4.8, 0.83, 2.6], "Al22": [3.01, 4.69, 5.43], "Al23": [5.06, 3.91, 3.64], "Al24": [5.84, 6.25, 7.98], "Al25": [6.7, 0.94, -0.03], "Al26": [0.56, 5.75, 6.93], "Al27": [4.24, 2.04, 6.36], "Al28": [8.37, 3.32, 3.87], "Hf29": [4.0, 7.22, 4.4], "Hf30": [5.2, 9.39, 6.72], "Hf31": [0.33, 3.38, 2.32], "Hf32": [2.12, 2.41, 9.11], "Hf33": [7.44, 0.82, 7.65], "Hf34": [10.25, 0.5, 3.95], "Hf35": [8.27, 3.82, 0.59], "Hf36": [10.69, 8.16, 0.79], "Hf37": [6.69, 8.68, 10.14], "Hf38": [0.94, 0.61, 0.81], "Hf39": [10.09, 3.58, 8.93], "Hf40": [7.44, 9.19, 4.22], "Hf41": [1.86, 10.45, 6.56], "O42": [3.47, 10.21, 2.67], "O43": [1.66, 6.58, 8.1], "O44": [9.22, 10.41, 8.23], "O45": [0.13, 1.85, 9.86], "O46": [1.21, 11.11, 8.51], "O47": [4.93, 4.64, 1.82], "O48": [6.63, 3.05, 3.89], "O49": [6.11, 0.31, 3.58], "O50": [8.25, 7.4, 5.01], "O51": [1.39, 4.44, 6.02], "O52": [7.1, 5.65, 6.84], "O53": [1.16, 10.37, 4.58], "O54": [1.91, 2.19, 1.54], "O55": [6.97, 10.4, 6.09], "O56": [7.01, 7.81, 2.64], "O57": [2.44, 1.8, 5.98], "O58": [3.19, 5.27, 3.77], "O59": [5.22, 0.73, 0.87], "O60": [6.11, 3.84, 10.69], "O61": [9.22, 3.45, 2.39], "O62": [10.06, 10.07, 0.39], "O63": [6.19, 1.78, 9.06], "O64": [8.75, 7.68, 0.3], "O65": [9.27, 7.61, 7.56], "O66": [0.29, 8.8, 9.83], "O67": [1.02, 6.71, 1.07], "O68": [3.43, 6.35, 10.47], "O69": [-0.01, 1.0, 6.14], "O70": [8.74, 4.92, 4.53], "O71": [2.76, 9.15, 8.17], "O72": [6.19, 1.91, 6.39], "O73": [0.29, 9.06, 6.97], "O74": [4.41, 7.23, 2.35], "O75": [7.53, 10.19, 0.2], "O76": [0.53, 2.8, 7.7], "O77": [6.3, 9.81, 8.47], "O78": [2.5, 0.6, 10.35], "O79": [4.18, 0.24, 6.24], "O80": [8.42, 4.79, 9.39], "O81": [3.49, 6.19, 6.14], "O82": [5.21, 9.02, 0.2], "O83": [3.61, 3.36, 10.44], "O84": [7.11, 7.07, 8.9], "O85": [5.04, 4.98, 8.83], "O86": [10.49, 1.15, 1.88], "O87": [10.36, 3.62, 0.23], "O88": [-0.1, 6.77, 5.61], "O89": [3.15, 8.67, 5.77], "O90": [0.32, 2.59, 4.22], "O91": [8.98, 2.14, 7.96], "O92": [8.61, 1.71, 4.59], "O93": [10.08, 5.15, 7.61], "O94": [7.62, 5.42, 1.79], "O95": [0.99, 9.52, 2.05], "O96": [8.11, 1.76, 0.65], "O97": [5.64, 8.34, 5.02], "O98": [4.2, 2.47, 2.83], "O99": [4.32, 3.54, 5.32], "O100": [2.15, 4.62, 1.44], "O101": [9.31, 9.54, 5.07], "O102": [4.77, 7.62, 7.74], "O103": [9.88, 7.18, 2.62], "O104": [5.92, 6.62, 0.36], "O105": [5.86, 5.68, 4.08], "O106": [2.15, 7.62, 3.52], "O107": [1.23, 4.25, 9.55], "O108": [3.85, 2.57, 8.04], "O109": [8.52, 10.3, 2.91], "O110": [0.46, 5.19, 3.32], "O111": [2.63, 8.92, 11.02], "La112": [1.56, 6.05, 10.22]}}, "gap_in_hse06_ev": 5.54, "gap_in_r2scan_ev": 4.41, "levels": [{"charges": "0/−1", "above_valence_edge_in_hse06_ev": 0.93, "below_conduction_edge_in_hse06_ev": 4.6, "above_valence_edge_in_r2scan_ev": 0.31, "notes_on_hse06": ["Here the spin changes on the atoms beside the La, and hardly on the La itself."]}], "vertical_levels": [{"from_charge": "0", "to_charge": "−1", "above_valence_edge_in_hse06_ev": 2.65, "below_conduction_edge_in_hse06_ev": 2.89}], "states_in_hse06": [{"charge": "0", "unpaired_electrons": 1, "carriers": "on or beside the defect", "lowest_of_the_charges_tried_at_fermi_levels": "below 0.93 eV", "formation_energy_in_r2scan_ev": 2.27, "bonds_of_the_added_La": "O at 2.17, O at 2.27, O at 2.38, O at 2.40, O at 2.58, O at 2.81, O at 2.96 Å", "atoms_with_most_spin": [{"atom": "O107", "spin": 0.56, "from_the_added_atom_angstrom": 2.4, "bonds": "Hf at 2.03, Hf at 2.24, La at 2.38 Å"}, {"atom": "O76", "spin": 0.34, "from_the_added_atom_angstrom": 4.3, "bonds": "Al at 1.82, Al at 1.94, Hf at 2.17, Hf at 2.22 Å"}], "other_minima": [{"uncorrected_energy_over_this_in_hse06_ev": 0.16, "unpaired_electrons": 1, "carriers": "some trapped elsewhere in the film"}], "unpaired_electrons_tried_in_either_method": [1], "starts": {"HSE06": 4, "r²SCAN": 8}, "largest_force_ev_per_angstrom": 0.022, "relaxed_positions_of_atoms_that_moved_over_0.15_angstrom": {"Hf32": [2.17, 2.17, 8.74], "O43": [1.67, 6.62, 7.84], "O46": [1.07, 10.99, 8.53], "O57": [2.39, 1.83, 6.5], "O67": [1.02, 6.84, 1.35], "O76": [0.37, 2.81, 7.61], "O81": [3.69, 6.16, 6.18], "O87": [10.48, 3.72, 0.16], "O90": [0.47, 2.51, 4.19], "O100": [2.1, 4.56, 1.62], "O107": [1.32, 3.99, 9.05], "O108": [4.05, 2.54, 8.09], "La112": [1.3, 6.1, 10.16]}}, {"charge": "−1", "unpaired_electrons": 0, "lowest_of_the_charges_tried_at_fermi_levels": "above 0.93 eV", "formation_energy_in_r2scan_ev": 2.58, "correction_included_in_hse06_ev": 0.19, "bonds_of_the_added_La": "O at 2.17, O at 2.25, O at 2.30, O at 2.40, O at 2.62, O at 2.86, O at 3.05 Å", "unpaired_electrons_tried_in_either_method": [0], "starts": {"HSE06": 1, "r²SCAN": 7}, "largest_force_ev_per_angstrom": 0.016, "relaxed_positions_of_atoms_that_moved_over_0.15_angstrom": {"Al17": [10.41, 0.98, 7.62], "Hf32": [2.03, 2.28, 8.69], "O43": [1.66, 6.62, 7.81], "O46": [1.02, 10.98, 8.5], "O57": [2.36, 1.84, 6.47], "O67": [1.01, 6.83, 1.36], "O76": [0.26, 2.74, 7.54], "O81": [3.68, 6.15, 6.17], "O83": [3.73, 3.57, 10.54], "O100": [2.1, 4.55, 1.65], "O107": [1.28, 4.01, 9.28], "La112": [1.34, 6.09, 10.14]}}]}